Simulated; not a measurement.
{"formula": "Cu2ZnSnSeS3", "space_group": "P1", "property": "point defect", "of": {"defect": "F on Se's site"}, "method": {"name": "HSE06 supercell at one k-point, with the atoms held where r²SCAN left them after a search in PBEsol, and corrected for its size", "program": "VASP 6.6.1, with our DFT code for the band gap and the permittivities, our DFT code for the step to the valence-band top, and pydefect 0.10.1 for the correction", "known_error": "Twenty donors' levels were 0.13 eV from measured ones on average, but the eight deeper than 0.1 eV were 0.3 off and the worst 1.2. Any check of this hybrid's levels against measurement, here or in the notes, used r²SCAN's step from the supercell's highest filled level to the valence-band top. None was repeated with the hybrid's own step, which is used here. That step is calculated in our DFT code, and is taken to be the same in VASP."}, "notes": ["Only the nearest neighbours are listed, so longer bonds may be left out.", "The remaining notes are on the crystal's structure and ground state.", "r²SCAN puts Cu's and Ag's filled d levels too high, so such a compound's gap is typically 0.6 to 1.1 eV too narrow, and can close."], "caution": "Some of these results are doubtful; see the notes after them.", "structure": {"cell": {"a": 5.484, "b": 5.479, "c": 6.722, "alpha": 114.16, "beta": 114.22, "gamma": 89.84}, "sites": [["Cu", "1a", 0, 0, 0], ["Cu", "1a", 0.2061, 0.736, 0.4715], ["Zn", "1a", 0.4732, 0.5179, 0.9916], ["Sn", "1a", 0.7311, 0.2601, 0.4845], ["Se", "1a", 0.5979, 0.1151, 0.7468], ["S", "1a", 0.1143, 0.6496, 0.7428], ["S", "1a", 0.3364, 0.3847, 0.2277], ["S", "1a", 0.8604, 0.8702, 0.2272]], "relaxed_in": "r²SCAN", "starting_structure": "a calculated one from the Materials Project"}, "values": {"host_band_gap_eV": 1.16, "stable_charges": [1, -1], "transition_levels": [{"charges": "+1/-1", "above_valence_band_eV": 0.71, "below_conduction_band_eV": 0.45}]}, "ground_state": {"method": "r²SCAN", "program": "our DFT code", "energy_above_hull_meV_per_atom": 13, "magnetic_order": "none"}, "notes_on_the_results": {"notes": ["Charges from +1 to −1 were calculated, in a supercell of 48 atoms whose images lie 10.3 Å apart. There, at one mean-value k-point, away from Γ, VASP relaxed eleven defect structures with PBEsol, and then, with r²SCAN, the best at each charge that the defect held. A relaxation stops, often at its first step in the second functional, once it is predicted to gain under 4 meV more in the first or 8 meV in the second, and that gain is counted. One that runs out of steps may have up to 50 meV left. The size correction (after Kumagai and Oba) uses a static permittivity of 11.3 to 12.0 by axis, from our DFT code's perturbation theory with r²SCAN. That functional gives this crystal a direct gap of only 0.37 eV, so the permittivity is a rough one, from a coarse k-mesh that avoids the points of high symmetry.", "VASP then ran HSE06 on three of the defect's structures and on the perfect cell, with the atoms held. Those are the states that were stable in r²SCAN or might become so, and the hybrid hasn't tested any other charge. The valence-band top is the perfect cell's highest level, moved by HSE06's own step from its k-point to the true top, and the gap of 1.2 eV is HSE06's by our DFT code. These values leave out spin–orbit coupling, which hardly changes the ground state's gap. The step from the perfect cell's highest filled level to the valence-band top is 0.41 eV, by two HSE06 runs in our DFT code on r²SCAN's structures: the perfect supercell at its one k-point, and the crystal's own cell on a k-mesh. Having only one k-point shifts that level, usually downwards through the exact exchange, and counting the step from it cancels that error.", "As the Fermi level rises through the gap, the defect's charge goes from +1 to −1. (+1/−1) lies 0.71 eV above the valence-band top and 0.45 eV below the conduction-band bottom. It takes more than one electron at once (negative U), and there the charge 0 lies 0.15 eV higher.", "Counting from the valence-band top, the study from r²SCAN's energies, in the same gap, has (+1/−1) at 0.70 eV. Not all of that study's levels are settled.", "At a charge of +1, it has 1 Sn at 2.07 Å and 1 Zn at 2.11 Å, where Se had 2 Cu at 2.44 Å, 1 Zn at 2.45 Å and 1 Sn at 2.55 Å (of which 2 Cu are now 3.41 to 3.45 Å away), and lies 0.9 Å off the site. At a charge of −1, it has 1 Zn at 1.93 Å, 1 Cu at 2.30 Å and 1 Sn at 2.70 Å, where Se had 2 Cu at 2.44 Å, 1 Zn at 2.45 Å and 1 Sn at 2.55 Å (of which 1 Cu is now 3.51 Å away), and lies 1.0 Å off the site.", "Not every starting structure settled in the search for a distortion that traps an electron at a charge of +1, so a lower state at a charge of 0 may have been missed."]}, "run_times": {"this_property": ["Our DFT code, r²SCAN single point (8 atoms, 72 k-points): 13 s on 4 vCPUs (AMD EPYC).", "Our DFT code, HSE06 single point with band energies (8 atoms, 100 k-points, bands at 2 k-points): 2.4 min on 16 vCPUs (AMD EPYC).", "Our DFT code, r²SCAN single point with band energies (8 atoms, 160 k-points, bands at 4 k-points): 27 s on 4 vCPUs (AMD EPYC).", "Our DFT code, r²SCAN DFPT permittivity and Born charges with their ground state (8 atoms, 4×4×4 k-mesh): 95 s on 16 vCPUs (AMD EPYC).", "Our DFT code, r²SCAN DFPT Γ-point phonons with their ground state (8 atoms, 4×4×4 k-mesh): 40 s on 16 vCPUs (AMD EPYC).", "pydefect, finite-size charge corrections, 15 runs: 2 to 3 s each on 4 vCPUs, summing to 33 s.", "Our DFT code, HSE06 single point of the perfect supercell for the step to the valence-band top (48 atoms, 1 k-point): 43 s on 16 vCPUs (Intel Xeon).", "Our DFT code, HSE06 single point with band edges for the step to the valence-band top (8 atoms, 125 k-points): 12 s on 16 vCPUs (Intel Xeon).", "Its runs, timed or not, include those on the perfect crystal, and the semilocal search for the defect's structures."]}}